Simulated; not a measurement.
{"pair": "Ca–Zn", "atomic_numbers": [20, 30], "series": ["Short-range repulsion between Ca and another atom", "Short-range repulsion between Zn and another atom"], "about": "The energy of two neutral atoms as they're pushed together, over that of the separate atoms in the same method. It sets how an ion scatters and slows in plasma etching, sputtering and implantation. Each value is that of the lowest electronic state found with the nuclei at rest. A real collision can be too fast to stay in that state, and can eject electrons, and in a solid the neighbours change the last few eV.", "method": "All-electron calculations in PySCF, spin-unrestricted, with scalar relativity (spin-free X2C), Gaussian nuclei, density fitting and no spin–orbit coupling. The basis is Dyall's uncontracted all-electron triple-zeta one, to which we added even-tempered diffuse functions, and d and f functions in its gaps. It has no counterpoise correction. Of the functionals, r²SCAN is the main one, and only ωB97M-V has a term for dispersion.", "search": "At each distance r²SCAN searched the spins and the numbers of filled σ, π, δ and φ orbitals, in the like double-zeta basis, with real orbitals and the symmetry C2v. It moved one electron at a time, tried the neighbouring distances' configurations and orbitals, and tried opposite spins on the two atoms. The other methods ranked up to twelve of its configurations within 2 eV of its lowest, in that basis. Its own lowest few and each of theirs were then run in the triple-zeta basis, where each method gives its lowest. They all start from r²SCAN's orbitals, so they can miss a state that it puts higher or lacks, as where Hartree–Fock would part the two spins further, or slide into another of the same symmetry. No solution's stability was tested, so one may be a saddle point, and too high. For each free atom, up to eight within 2 eV were run in every method. A d-block atom was also run from every high-spin filling of its s and d orbitals, and of their hybrids. Under about 100 eV, Hartree–Fock then made a like search of its own for the pair, and gives the lower of its two results. MP2 and CCSD(T) weren't run on that search's states.", "correlated_methods": "CCSD(T) is unrestricted MP2 in the triple-zeta basis, plus the difference between CCSD(T) and MP2 in the double-zeta one, without its highest empty orbitals. For the pair it's the lowest over the configurations that are lowest in r²SCAN, ωB97M-V or MP2. A run with an amplitude over 0.6 has broken down, and isn't counted, for the pair or for an atom. CCSD(T) also needs the same Hartree–Fock determinant in both bases. So under 100 eV it isn't given where a jump in the difference between their MP2 correlation energies suggests otherwise, as at about 0.2% of points. MP2 and CCSD(T) correlate the outer 30 of the 50 electrons, and are given only at distances where a gap still lies between those and the rest. In MP2 tests of four heavy pairs that freeze shallow shells, that raised the repulsion by up to 4% at 20 to 110 eV, and by up to 16% at a few eV.", "formulas": "ZBL, Kr–C and Molière aren't calculations of this pair. They're the general screened Coulomb formulas that simulators of sputtering and implantation use, with the last two on Firsov's screening length, as in SDTrimSP's manual (Mutzke et al., report IPP 2019-02).", "numerical_checks": "A sample of 89 pairs was searched again, about twice as widely. Atoms with open d shells are the hardest to search, and there is one such atom in 39 of those pairs, and two in 14. Of the sample's 1845 distances, the second search was over 0.05 eV lower at 5 (at worst by 0.08 eV, for Mg–La at 2.2 Å, or 4% of its energy of 2.11 eV), and the first at 4 (at worst by 0.12 eV, for Br–Zr at 2 Å, or 7.1% of its energy of -1.67 eV). At 24 test geometries of 12 pairs, a much finer grid, exact integrals on the same density, and dropping fewer nearly dependent functions each moved r²SCAN's repulsion by at most 0.004 eV, and at most 0.7%.", "lab_check": "This sort of pair hasn't been checked against measurements, which we have only for pairs of noble gases. Pairs of noble gases missed our check against 26 curves of 14 pairs, which were fitted to the scattering of fast beams between 1954 and 1974, and mostly come from one review (Leonas, Sov. Phys. Usp. 15, 266 (1973)). At the middles of those curves, from 0.4 to 78 eV, r²SCAN's closest approach is off by a mean 5.4% (the mark was 5%, the signed mean is +3.7% and the worst 13%), CCSD(T)'s by 5.4% and the ZBL formula's by 9.7%. In its changes between pairs, of a mean 0.61 Å, r²SCAN is off by 21% (the mark was a third), with the right sign in 219 of the 222 over 0.1 Å.", "doubts": ["Some of these results are doubtful; see the notes after them."], "free_atoms_in_r²SCAN": {"Ca": {"spin": 0, "highest_filled_level_eV": -3.83}, "Zn": {"spin": 0, "highest_filled_level_eV": -6.22}}, "energies_eV": [{"distance_Å": 0.2, "r²SCAN": 11107.2, "LDA": 11086.9, "PBE0": 11103.5, "ωB97M-V": 11109.4, "Hartree–Fock": 11117.8, "MP2": 11117.6, "CCSD(T)": 11116.9, "ZBL": 10877.8, "Kr–C": 10912.6, "Molière": 10582.6}, {"distance_Å": 0.25, "r²SCAN": 6781.0, "LDA": 6765.4, "PBE0": 6778.3, "ωB97M-V": 6782.9, "Hartree–Fock": 6787.0, "MP2": 6788.5, "CCSD(T)": 6787.5, "ZBL": 6725.9, "Kr–C": 6824.6, "Molière": 6750.8}, {"distance_Å": 0.3, "r²SCAN": 4363.8, "LDA": 4351.2, "PBE0": 4361.8, "ωB97M-V": 4365.5, "Hartree–Fock": 4367.3, "MP2": 4369.2, "CCSD(T)": 4368.1, "ZBL": 4400.5, "Kr–C": 4515.7, "Molière": 4597.8}, {"distance_Å": 0.35, "r²SCAN": 2959.9, "LDA": 2949.3, "PBE0": 2958.3, "ωB97M-V": 2961.5, "Hartree–Fock": 2963.4, "MP2": 2964.6, "CCSD(T)": 2963.5, "ZBL": 3002.2, "Kr–C": 3109.6, "Molière": 3278.4}, {"distance_Å": 0.4, "r²SCAN": 2104.1, "LDA": 2095.2, "PBE0": 2103.0, "ωB97M-V": 2105.7, "Hartree–Fock": 2107.4, "MP2": 2108.7, "CCSD(T)": 2107.7, "ZBL": 2116.4, "Kr–C": 2206.9, "Molière": 2415.6}, {"distance_Å": 0.45, "r²SCAN": 1542.6, "LDA": 1535.0, "PBE0": 1542.0, "ωB97M-V": 1544.4, "Hartree–Fock": 1547.3, "MP2": 1547.6, "CCSD(T)": 1546.8, "ZBL": 1531.9, "Kr–C": 1604.4, "Molière": 1823.0}, {"distance_Å": 0.5, "r²SCAN": 1115.9, "LDA": 1109.8, "PBE0": 1115.8, "ωB97M-V": 1117.9, "Hartree–Fock": 1120.1, "MP2": 1119.6, "CCSD(T)": 1119.1, "ZBL": 1133.1, "Kr–C": 1189.8, "Molière": 1400.7}, {"distance_Å": 0.6, "r²SCAN": 587.1, "LDA": 583.5, "PBE0": 587.3, "ωB97M-V": 589.0, "Hartree–Fock": 589.2, "MP2": 589.5, "CCSD(T)": 589.3, "ZBL": 652.6, "Kr–C": 686.6, "Molière": 858.7}, {"distance_Å": 0.7, "r²SCAN": 334.2, "LDA": 331.7, "PBE0": 334.8, "ωB97M-V": 336.1, "Hartree–Fock": 336.7, "MP2": 336.3, "CCSD(T)": 336.3, "ZBL": 395.9, "Kr–C": 416.8, "Molière": 544.9}, {"distance_Å": 0.8, "r²SCAN": 204.8, "LDA": 202.8, "PBE0": 205.5, "ωB97M-V": 206.6, "Hartree–Fock": 207.9, "MP2": 206.6, "CCSD(T)": 206.9, "ZBL": 249.6, "Kr–C": 262.9, "Molière": 353.9}, {"distance_Å": 0.9, "r²SCAN": 131.6, "LDA": 130.1, "PBE0": 132.6, "ωB97M-V": 133.5, "Hartree–Fock": 135.5, "MP2": 133.3, "CCSD(T)": 133.9, "ZBL": 162.2, "Kr–C": 170.9, "Molière": 233.8}, {"distance_Å": 1.0, "r²SCAN": 86.4, "LDA": 85.07, "PBE0": 87.44, "ωB97M-V": 88.27, "Hartree–Fock": 90.82, "MP2": 87.89, "CCSD(T)": 88.77, "ZBL": 107.9, "Kr–C": 113.6, "Molière": 156.4}, {"distance_Å": 1.1, "r²SCAN": 57.12, "LDA": 55.98, "PBE0": 58.22, "ωB97M-V": 58.95, "Hartree–Fock": 61.75, "MP2": 58.44, "CCSD(T)": 59.46, "ZBL": 73.27, "Kr–C": 76.94, "Molière": 105.7}, {"distance_Å": 1.2, "r²SCAN": 38.08, "LDA": 37.13, "PBE0": 39.19, "ωB97M-V": 39.84, "Hartree–Fock": 42.59, "MP2": 39.33, "CCSD(T)": 40.33, "ZBL": 50.65, "Kr–C": 52.83, "Molière": 72.06}, {"distance_Å": 1.3, "r²SCAN": 25.8, "LDA": 25.01, "PBE0": 26.88, "ωB97M-V": 27.45, "Hartree–Fock": 29.93, "MP2": 27.52, "CCSD(T)": 27.98, "ZBL": 35.58, "Kr–C": 36.68, "Molière": 49.46}, {"distance_Å": 1.4, "r²SCAN": 17.88, "LDA": 17.24, "PBE0": 18.91, "ωB97M-V": 19.42, "Hartree–Fock": 21.57, "MP2": 19.76, "CCSD(T)": 19.97, "ZBL": 25.35, "Kr–C": 25.7, "Molière": 34.15}, {"distance_Å": 1.5, "r²SCAN": 12.72, "LDA": 12.21, "PBE0": 13.68, "ωB97M-V": 14.16, "Hartree–Fock": 16.01, "MP2": 14.57, "CCSD(T)": 14.73, "ZBL": 18.31, "Kr–C": 18.14, "Molière": 23.7}, {"distance_Å": 1.6, "r²SCAN": 9.277, "LDA": 8.885, "PBE0": 10.18, "ωB97M-V": 10.63, "Hartree–Fock": 12.23, "MP2": 10.95, "CCSD(T)": 11.2, "ZBL": 13.39, "Kr–C": 12.87, "Molière": 16.53}, {"distance_Å": 1.8, "r²SCAN": 5.276, "LDA": 5.022, "PBE0": 6.029, "ωB97M-V": 6.443, "Hartree–Fock": 7.366, "MP2": 6.466, "CCSD(T)": 6.711, "ZBL": 7.403, "Kr–C": 6.581, "Molière": 8.123}, {"distance_Å": 2.0, "r²SCAN": 2.997, "LDA": 2.791, "PBE0": 3.55, "ωB97M-V": 3.945, "Hartree–Fock": 4.541, "MP2": 3.945, "CCSD(T)": 4.163, "ZBL": 4.254, "Kr–C": 3.413, "Molière": 4.043}, {"distance_Å": 2.2, "r²SCAN": 1.665, "LDA": 1.578, "PBE0": 2.144, "ωB97M-V": 2.532, "Hartree–Fock": 2.845, "MP2": 2.467, "CCSD(T)": 2.608, "ZBL": 2.524, "Kr–C": 1.79, "Molière": 2.032}, {"distance_Å": 2.4, "r²SCAN": 0.952, "LDA": 0.815, "PBE0": 1.356, "ωB97M-V": 1.5, "Hartree–Fock": 1.849, "MP2": 1.383, "CCSD(T)": 1.5, "ZBL": 1.536, "Kr–C": 0.947, "Molière": 1.03}, {"distance_Å": 2.6, "r²SCAN": 0.555, "LDA": 0.265, "PBE0": 0.691, "ωB97M-V": 0.828, "Hartree–Fock": 1.303, "MP2": 0.735, "CCSD(T)": 0.83, "ZBL": 0.955, "Kr–C": 0.505, "Molière": 0.526}, {"distance_Å": 2.8, "r²SCAN": 0.194, "LDA": -0.035, "PBE0": 0.303, "ωB97M-V": 0.43, "Hartree–Fock": 0.828, "MP2": 0.361, "CCSD(T)": 0.437, "ZBL": 0.603, "Kr–C": 0.271, "Molière": 0.27}, {"distance_Å": 3.0, "r²SCAN": 0.001, "LDA": -0.183, "PBE0": 0.086, "ωB97M-V": 0.2, "Hartree–Fock": 0.517, "MP2": 0.151, "CCSD(T)": 0.214, "ZBL": 0.385, "Kr–C": 0.146, "Molière": 0.139}, {"distance_Å": 3.25, "r²SCAN": -0.105, "LDA": -0.249, "PBE0": -0.046, "ωB97M-V": 0.048, "Hartree–Fock": 0.302, "MP2": 0.021, "CCSD(T)": 0.071, "ZBL": 0.223, "Kr–C": 0.068, "Molière": 0.061}], "closest_approach": {"about": "The turning point of a head-on collision with that energy in the centre-of-mass frame, by interpolating each method's energies.", "values": [{"energy_eV": 1, "distance_Å": {"r²SCAN": 2.382, "LDA": 2.345, "PBE0": 2.497, "ωB97M-V": 2.539, "Hartree–Fock": 2.72, "MP2": 2.505, "CCSD(T)": 2.538, "ZBL": 2.58, "Kr–C": 2.383, "Molière": 2.409}, "formulas'_errors_in_%_of_r²SCAN's_distance": {"ZBL": 8.3, "Kr–C": 0.0, "Molière": 1.1}, "of_the_methods_but_Hartree–Fock": {"spread_in_%_of_r²SCAN's_distance": 8.1, "against_ZBL": "all stop the atoms closer together"}}, {"energy_eV": 3, "distance_Å": {"r²SCAN": 2.0, "LDA": 1.975, "PBE0": 2.065, "ωB97M-V": 2.125, "Hartree–Fock": 2.177, "MP2": 2.119, "CCSD(T)": 2.142, "ZBL": 2.133, "Kr–C": 2.04, "Molière": 2.086}, "formulas'_errors_in_%_of_r²SCAN's_distance": {"ZBL": 6.6, "Kr–C": 2.0, "Molière": 4.3}, "of_the_methods_but_Hartree–Fock": {"spread_in_%_of_r²SCAN's_distance": 8.4, "against_ZBL": "they disagree on the sign"}}, {"energy_eV": 10, "distance_Å": {"r²SCAN": 1.575, "LDA": 1.562, "PBE0": 1.606, "ωB97M-V": 1.623, "Hartree–Fock": 1.678, "MP2": 1.633, "CCSD(T)": 1.643, "ZBL": 1.697, "Kr–C": 1.675, "Molière": 1.741}, "formulas'_errors_in_%_of_r²SCAN's_distance": {"ZBL": 7.7, "Kr–C": 6.3, "Molière": 10.5}, "of_the_methods_but_Hartree–Fock": {"spread_in_%_of_r²SCAN's_distance": 5.1, "against_ZBL": "all stop the atoms closer together"}}, {"energy_eV": 30, "distance_Å": {"r²SCAN": 1.261, "LDA": 1.253, "PBE0": 1.27, "ωB97M-V": 1.275, "Hartree–Fock": 1.299, "MP2": 1.275, "CCSD(T)": 1.28, "ZBL": 1.35, "Kr–C": 1.356, "Molière": 1.435}, "formulas'_errors_in_%_of_r²SCAN's_distance": {"ZBL": 7.1, "Kr–C": 7.6, "Molière": 13.9}, "of_the_methods_but_Hartree–Fock": {"spread_in_%_of_r²SCAN's_distance": 2.1, "against_ZBL": "all stop the atoms closer together"}}, {"energy_eV": 100, "distance_Å": {"r²SCAN": 0.965, "LDA": 0.962, "PBE0": 0.967, "ωB97M-V": 0.969, "Hartree–Fock": 0.976, "MP2": 0.969, "CCSD(T)": 0.971, "ZBL": 1.019, "Kr–C": 1.032, "Molière": 1.114}, "formulas'_errors_in_%_of_r²SCAN's_distance": {"ZBL": 5.6, "Kr–C": 7.0, "Molière": 15.5}, "of_the_methods_but_Hartree–Fock": {"spread_in_%_of_r²SCAN's_distance": 0.9, "against_ZBL": "all stop the atoms closer together"}}, {"energy_eV": 300, "distance_Å": {"r²SCAN": 0.721, "LDA": 0.719, "PBE0": 0.721, "ωB97M-V": 0.722, "Hartree–Fock": 0.723, "MP2": 0.722, "CCSD(T)": 0.722, "ZBL": 0.759, "Kr–C": 0.771, "Molière": 0.839}, "formulas'_errors_in_%_of_r²SCAN's_distance": {"ZBL": 5.3, "Kr–C": 6.9, "Molière": 16.4}, "of_the_methods_but_Hartree–Fock": {"spread_in_%_of_r²SCAN's_distance": 0.4, "against_ZBL": "all stop the atoms closer together"}}, {"energy_eV": 1000, "distance_Å": {"r²SCAN": 0.517, "LDA": 0.516, "PBE0": 0.517, "ωB97M-V": 0.517, "Hartree–Fock": 0.517, "MP2": 0.517, "CCSD(T)": 0.517, "ZBL": 0.522, "Kr–C": 0.53, "Molière": 0.568}, "formulas'_errors_in_%_of_r²SCAN's_distance": {"ZBL": 1.0, "Kr–C": 2.7, "Molière": 9.9}, "of_the_methods_but_Hartree–Fock": {"spread_in_%_of_r²SCAN's_distance": 0.3, "against_ZBL": "all stop the atoms closer together"}}, {"energy_eV": 3000, "distance_Å": {"r²SCAN": 0.3481, "LDA": 0.3477, "PBE0": 0.3481, "ωB97M-V": 0.3482, "Hartree–Fock": 0.3483, "MP2": 0.3484, "CCSD(T)": 0.3483, "ZBL": 0.3501, "Kr–C": 0.355, "Molière": 0.3641}, "formulas'_errors_in_%_of_r²SCAN's_distance": {"ZBL": 0.6, "Kr–C": 2.0, "Molière": 4.6}, "of_the_methods_but_Hartree–Fock": {"spread_in_%_of_r²SCAN's_distance": 0.2, "against_ZBL": "all stop the atoms closer together"}}]}, "momentum_transfer_cross_section": {"about": "The classical scattering integral of 1 − cos θ over the impact area, at that energy in the centre-of-mass frame, by our own quadrature. A calculated curve counts only where it's positive, so the pair's attraction is left out. The nuclear stopping is the energy that the moving atom loses to one at rest, integrated over the impact area, and so is that area times half its loss in a head-on collision. It's for the elements' mean masses, and leaves out electronic stopping.", "values": [{"energy_eV": 100, "area_Å²": {"r²SCAN": 3.45, "LDA": 3.43, "PBE0": 3.48, "ωB97M-V": 3.49, "Hartree–Fock": 3.57, "MP2": 3.48, "CCSD(T)": 3.51, "ZBL": 3.88, "Kr–C": 3.98, "Molière": 4.58}, "formulas'_errors_in_%_of_r²SCAN's_area": {"ZBL": 12.5, "Kr–C": 15.3, "Molière": 32.6}, "nuclear_stopping": {"Ca on Zn": {"energy_in_the_laboratory_eV": 161, "eV_Å²": {"r²SCAN": 262.0, "ZBL": 295.0}}, "Zn on Ca": {"energy_in_the_laboratory_eV": 263, "eV_Å²": {"r²SCAN": 428.0, "ZBL": 482.0}}}}, {"energy_eV": 300, "area_Å²": {"r²SCAN": 2.0, "LDA": 1.99, "PBE0": 2.0, "ωB97M-V": 2.01, "Hartree–Fock": 2.02, "MP2": 2.01, "CCSD(T)": 2.01, "ZBL": 2.23, "Kr–C": 2.3, "Molière": 2.72}, "formulas'_errors_in_%_of_r²SCAN's_area": {"ZBL": 11.4, "Kr–C": 14.8, "Molière": 35.8}, "nuclear_stopping": {"Ca on Zn": {"energy_in_the_laboratory_eV": 484, "eV_Å²": {"r²SCAN": 456.0, "ZBL": 508.0}}, "Zn on Ca": {"energy_in_the_laboratory_eV": 789, "eV_Å²": {"r²SCAN": 744.0, "ZBL": 829.0}}}}, {"energy_eV": 1000, "area_Å²": {"r²SCAN": 1.03, "LDA": 1.03, "PBE0": 1.03, "ωB97M-V": 1.04, "Hartree–Fock": 1.04, "MP2": 1.04, "CCSD(T)": 1.04, "ZBL": 1.1, "Kr–C": 1.14, "Molière": 1.34}, "formulas'_errors_in_%_of_r²SCAN's_area": {"ZBL": 6.4, "Kr–C": 10.0, "Molière": 29.0}, "nuclear_stopping": {"Ca on Zn": {"energy_in_the_laboratory_eV": 1613, "eV_Å²": {"r²SCAN": 787.0, "ZBL": 837.0}}, "Zn on Ca": {"energy_in_the_laboratory_eV": 2631, "eV_Å²": {"r²SCAN": 1280.0, "ZBL": 1370.0}}}}, {"energy_eV": 3000, "area_Å²": {"r²SCAN": 0.519, "LDA": 0.517, "PBE0": 0.519, "ωB97M-V": 0.519, "Hartree–Fock": 0.519, "MP2": 0.52, "CCSD(T)": 0.519, "ZBL": 0.522, "Kr–C": 0.54, "Molière": 0.595}, "formulas'_errors_in_%_of_r²SCAN's_area": {"ZBL": 0.7, "Kr–C": 4.0, "Molière": 14.6}, "nuclear_stopping": {"Ca on Zn": {"energy_in_the_laboratory_eV": 4839, "eV_Å²": {"r²SCAN": 1180.0, "ZBL": 1190.0}}, "Zn on Ca": {"energy_in_the_laboratory_eV": 7894, "eV_Å²": {"r²SCAN": 1930.0, "ZBL": 1940.0}}}}]}, "electronic_states": {"about": "In r²SCAN. The screening is the energy as a share of the bare nuclei's repulsion. The spin is the excess of electrons with one spin over those with the other, or 2S. Where S² is well over S(S + 1), the determinant mixes several spin states, and its spin needn't be the true ground state's. Other methods' spins are given where their lowest configuration's differs. A dipole is positive if the second atom's end is. The next configuration's energy is over the lowest's, and is given only where one that was run lies within 1 eV. It has to differ in its numbers of σ, π, δ or φ electrons, or of doubly filled orbitals.", "values": [{"distance_Å": 0.2, "screening": 0.257, "electrons": "21 σ, 23 π, 6 δ", "spin": 4, "S²": 6.01, "highest_filled_level_eV": -3.71, "dipole_D": 0.84, "starts_tried": 16}, {"distance_Å": 0.25, "screening": 0.196, "electrons": "21 σ, 24 π, 5 δ", "spin": 2, "S²": 2.01, "highest_filled_level_eV": -3.75, "dipole_D": 0.85, "next_configuration_eV": 0.85, "starts_tried": 15}, {"distance_Å": 0.3, "screening": 0.152, "electrons": "21 σ, 24 π, 5 δ", "spin": 2, "S²": 2.01, "highest_filled_level_eV": -3.71, "dipole_D": -0.06, "spin_in_other_methods": {"LDA": 0, "PBE0": 0, "ωB97M-V": 0, "MP2": 0, "CCSD(T)": 0}, "next_configuration_eV": 0.0, "starts_tried": 16}, {"distance_Å": 0.35, "screening": 0.12, "electrons": "22 σ, 24 π, 4 δ", "spin": 0, "S²": 0.0, "highest_filled_level_eV": -5.09, "dipole_D": -1.84, "starts_tried": 11}, {"distance_Å": 0.4, "screening": 0.0974, "electrons": "22 σ, 24 π, 4 δ", "spin": 0, "S²": 0.0, "highest_filled_level_eV": -5.45, "dipole_D": -4.15, "starts_tried": 13}, {"distance_Å": 0.45, "screening": 0.0803, "electrons": "22 σ, 24 π, 4 δ", "spin": 0, "S²": 0.0, "highest_filled_level_eV": -4.42, "dipole_D": -5.99, "next_configuration_eV": 0.59, "starts_tried": 13}, {"distance_Å": 0.5, "screening": 0.0646, "electrons": "24 σ, 22 π, 4 δ", "spin": 2, "S²": 2.02, "highest_filled_level_eV": -3.89, "dipole_D": 0.47, "next_configuration_eV": 0.64, "starts_tried": 22}, {"distance_Å": 0.6, "screening": 0.0408, "electrons": "24 σ, 22 π, 4 δ", "spin": 2, "S²": 2.01, "highest_filled_level_eV": -3.68, "dipole_D": -3.71, "starts_tried": 17}, {"distance_Å": 0.7, "screening": 0.0271, "electrons": "24 σ, 22 π, 4 δ", "spin": 2, "S²": 2.01, "highest_filled_level_eV": -3.52, "dipole_D": -4.62, "starts_tried": 16}, {"distance_Å": 0.8, "screening": 0.019, "electrons": "24 σ, 22 π, 4 δ", "spin": 2, "S²": 2.01, "highest_filled_level_eV": -3.52, "dipole_D": -5.28, "starts_tried": 16}, {"distance_Å": 0.9, "screening": 0.0137, "electrons": "24 σ, 22 π, 4 δ", "spin": 2, "S²": 2.01, "highest_filled_level_eV": -3.53, "dipole_D": -5.9, "starts_tried": 16}, {"distance_Å": 1.0, "screening": 0.01, "electrons": "24 σ, 22 π, 4 δ", "spin": 2, "S²": 2.01, "highest_filled_level_eV": -3.5, "dipole_D": -6.4, "starts_tried": 18}, {"distance_Å": 1.1, "screening": 0.00727, "electrons": "24 σ, 22 π, 4 δ", "spin": 2, "S²": 2.01, "highest_filled_level_eV": -3.45, "dipole_D": -6.74, "starts_tried": 16}, {"distance_Å": 1.2, "screening": 0.00529, "electrons": "24 σ, 22 π, 4 δ", "spin": 2, "S²": 2.01, "highest_filled_level_eV": -3.37, "dipole_D": -6.93, "starts_tried": 16}, {"distance_Å": 1.3, "screening": 0.00388, "electrons": "24 σ, 22 π, 4 δ", "spin": 2, "S²": 2.01, "highest_filled_level_eV": -3.28, "dipole_D": -7.03, "next_configuration_eV": 0.97, "starts_tried": 16}, {"distance_Å": 1.4, "screening": 0.0029, "electrons": "24 σ, 22 π, 4 δ", "spin": 2, "S²": 2.01, "highest_filled_level_eV": -3.17, "dipole_D": -7.12, "next_configuration_eV": 0.82, "starts_tried": 16}, {"distance_Å": 1.5, "screening": 0.00221, "electrons": "24 σ, 22 π, 4 δ", "spin": 2, "S²": 2.01, "highest_filled_level_eV": -3.04, "dipole_D": -7.21, "next_configuration_eV": 0.65, "starts_tried": 16}, {"distance_Å": 1.6, "screening": 0.00172, "electrons": "24 σ, 22 π, 4 δ", "spin": 2, "S²": 2.01, "highest_filled_level_eV": -2.91, "dipole_D": -7.33, "next_configuration_eV": 0.47, "starts_tried": 16}, {"distance_Å": 1.8, "screening": 0.0011, "electrons": "24 σ, 22 π, 4 δ", "spin": 2, "S²": 2.02, "highest_filled_level_eV": -2.66, "dipole_D": -7.6, "next_configuration_eV": 0.1, "starts_tried": 17}, {"distance_Å": 2.0, "screening": 0.000694, "electrons": "25 σ, 21 π, 4 δ", "spin": 2, "S²": 2.01, "highest_filled_level_eV": -3.38, "dipole_D": -1.21, "next_configuration_eV": 0.26, "starts_tried": 18}, {"distance_Å": 2.2, "screening": 0.000424, "electrons": "25 σ, 21 π, 4 δ", "spin": 2, "S²": 2.01, "highest_filled_level_eV": -3.17, "dipole_D": -1.48, "spin_in_other_methods": {"MP2": 0, "CCSD(T)": 0}, "next_configuration_eV": 0.57, "starts_tried": 17}, {"distance_Å": 2.4, "screening": 0.000265, "electrons": "25 σ, 21 π, 4 δ", "spin": 2, "S²": 2.01, "highest_filled_level_eV": -2.96, "dipole_D": -1.84, "spin_in_other_methods": {"LDA": 0, "PBE0": 0, "ωB97M-V": 0, "MP2": 0, "CCSD(T)": 0}, "next_configuration_eV": 0.23, "starts_tried": 17}, {"distance_Å": 2.6, "screening": 0.000167, "electrons": "26 σ, 20 π, 4 δ", "spin": 0, "S²": 0.0, "highest_filled_level_eV": -3.37, "dipole_D": 1.02, "spin_in_other_methods": {"Hartree–Fock": 2}, "next_configuration_eV": 0.06, "starts_tried": 15}, {"distance_Å": 2.8, "screening": 6.3e-05, "electrons": "26 σ, 20 π, 4 δ", "spin": 0, "S²": 0.0, "highest_filled_level_eV": -3.45, "dipole_D": 0.7, "next_configuration_eV": 0.32, "starts_tried": 14}, {"distance_Å": 3.0, "screening": 3.69e-07, "electrons": "26 σ, 20 π, 4 δ", "spin": 0, "S²": 0.0, "highest_filled_level_eV": -3.52, "dipole_D": 0.44, "next_configuration_eV": 0.54, "starts_tried": 12}, {"distance_Å": 3.25, "screening": -3.93e-05, "electrons": "26 σ, 20 π, 4 δ", "spin": 0, "S²": 0.0, "highest_filled_level_eV": -3.61, "dipole_D": 0.17, "next_configuration_eV": 0.76, "starts_tried": 11}]}, "convergence_with_the_basis": [{"distance_Å": 0.35, "r²SCAN_eV": {"double_zeta": 3004.0, "triple_zeta": 2959.9, "quadruple_zeta": 2957.1}, "triple_over_quadruple_in_%": 0.1}, {"distance_Å": 0.7, "r²SCAN_eV": {"double_zeta": 340.6, "triple_zeta": 334.2, "quadruple_zeta": 333.9}, "triple_over_quadruple_in_%": 0.1}, {"distance_Å": 1.3, "r²SCAN_eV": {"double_zeta": 26.57, "triple_zeta": 25.8, "quadruple_zeta": 25.72}, "triple_over_quadruple_in_%": 0.3}, {"distance_Å": 2.0, "r²SCAN_eV": {"double_zeta": 3.096, "triple_zeta": 2.997, "quadruple_zeta": 2.978}, "triple_over_quadruple_in_%": 0.6}], "against_VASP": {"about": "How close VASP's PAW files can come. These are other runs than those above: r²SCAN without spin and with Fermi smearing of 0.3 eV, for the pair and its atoms, so that both codes treat spin and occupations alike. The values are free energies. VASP had its PBE-made files, a cubic box of 11 Å and the stated cutoff. Its error is against PySCF with all electrons, and includes those of its frozen cores, its overlapping spheres, its cutoff and its box, and that of PySCF's basis. The box's reached 3.5% in tests with Cs, at 3 eV. VASP's error is given as a percentage only where the all-electron repulsion is over 3 eV. A null is a run that didn't converge or finish, as VASP's may not where its spheres overlap far.", "values": [{"distance_Å": 0.8, "all_electrons_eV": 204.9, "VASP_eV": {"Ca_pv and Zn at 400 eV": 218.8, "Ca_sv and Zn at 400 eV": 284.0, "Ca_sv_GW and Zn_sv_GW at 900 eV": 296.7}, "error_in_%": {"Ca_pv and Zn at 400 eV": 6.8, "Ca_sv and Zn at 400 eV": 38.6, "Ca_sv_GW and Zn_sv_GW at 900 eV": 44.8}}, {"distance_Å": 0.9, "all_electrons_eV": 131.8, "VASP_eV": {"Ca_pv and Zn at 400 eV": 135.1, "Ca_sv and Zn at 400 eV": 170.2, "Ca_sv_GW and Zn_sv_GW at 900 eV": 175.1}, "error_in_%": {"Ca_pv and Zn at 400 eV": 2.5, "Ca_sv and Zn at 400 eV": 29.1, "Ca_sv_GW and Zn_sv_GW at 900 eV": 32.8}}, {"distance_Å": 1.0, "all_electrons_eV": 86.57, "VASP_eV": {"Ca_pv and Zn at 400 eV": 84.57, "Ca_sv and Zn at 400 eV": 104.0, "Ca_sv_GW and Zn_sv_GW at 900 eV": 104.2}, "error_in_%": {"Ca_pv and Zn at 400 eV": -2.3, "Ca_sv and Zn at 400 eV": 20.1, "Ca_sv_GW and Zn_sv_GW at 900 eV": 20.4}}, {"distance_Å": 1.1, "all_electrons_eV": 57.25, "VASP_eV": {"Ca_pv and Zn at 400 eV": 54.51, "Ca_sv and Zn at 400 eV": 67.15, "Ca_sv_GW and Zn_sv_GW at 900 eV": 63.44}, "error_in_%": {"Ca_pv and Zn at 400 eV": -4.8, "Ca_sv and Zn at 400 eV": 17.3, "Ca_sv_GW and Zn_sv_GW at 900 eV": 10.8}}, {"distance_Å": 1.2, "all_electrons_eV": 38.17, "VASP_eV": {"Ca_pv and Zn at 400 eV": 36.24, "Ca_sv and Zn at 400 eV": 44.95, "Ca_sv_GW and Zn_sv_GW at 900 eV": 40.19}, "error_in_%": {"Ca_pv and Zn at 400 eV": -5.1, "Ca_sv and Zn at 400 eV": 17.8, "Ca_sv_GW and Zn_sv_GW at 900 eV": 5.3}}, {"distance_Å": 1.3, "all_electrons_eV": 25.84, "VASP_eV": {"Ca_pv and Zn at 400 eV": 24.8, "Ca_sv and Zn at 400 eV": 30.26, "Ca_sv_GW and Zn_sv_GW at 900 eV": 26.52}, "error_in_%": {"Ca_pv and Zn at 400 eV": -4.0, "Ca_sv and Zn at 400 eV": 17.1, "Ca_sv_GW and Zn_sv_GW at 900 eV": 2.6}}, {"distance_Å": 1.4, "all_electrons_eV": 17.87, "VASP_eV": {"Ca_pv and Zn at 400 eV": 17.45, "Ca_sv and Zn at 400 eV": 20.48, "Ca_sv_GW and Zn_sv_GW at 900 eV": 18.12}, "error_in_%": {"Ca_pv and Zn at 400 eV": -2.4, "Ca_sv and Zn at 400 eV": 14.6, "Ca_sv_GW and Zn_sv_GW at 900 eV": 1.4}}, {"distance_Å": 1.5, "all_electrons_eV": 12.65, "VASP_eV": {"Ca_pv and Zn at 400 eV": 12.59, "Ca_sv and Zn at 400 eV": 14.09, "Ca_sv_GW and Zn_sv_GW at 900 eV": 12.75}, "error_in_%": {"Ca_pv and Zn at 400 eV": -0.4, "Ca_sv and Zn at 400 eV": 11.4, "Ca_sv_GW and Zn_sv_GW at 900 eV": 0.8}}, {"distance_Å": 1.6, "all_electrons_eV": 9.144, "VASP_eV": {"Ca_pv and Zn at 400 eV": 9.27, "Ca_sv and Zn at 400 eV": 9.909, "Ca_sv_GW and Zn_sv_GW at 900 eV": 9.187}, "error_in_%": {"Ca_pv and Zn at 400 eV": 1.4, "Ca_sv and Zn at 400 eV": 8.4, "Ca_sv_GW and Zn_sv_GW at 900 eV": 0.5}}, {"distance_Å": 1.8, "all_electrons_eV": 4.965, "VASP_eV": {"Ca_pv and Zn at 400 eV": 5.205, "Ca_sv and Zn at 400 eV": 5.214, "Ca_sv_GW and Zn_sv_GW at 900 eV": 4.974}, "error_in_%": {"Ca_pv and Zn at 400 eV": 4.8, "Ca_sv and Zn at 400 eV": 5.0, "Ca_sv_GW and Zn_sv_GW at 900 eV": 0.2}}, {"distance_Å": 2.0, "all_electrons_eV": 2.71, "VASP_eV": {"Ca_pv and Zn at 400 eV": 2.91, "Ca_sv and Zn at 400 eV": 2.817, "Ca_sv_GW and Zn_sv_GW at 900 eV": 2.709}}, {"distance_Å": 2.2, "all_electrons_eV": 1.414, "VASP_eV": {"Ca_pv and Zn at 400 eV": 1.548, "Ca_sv and Zn at 400 eV": 1.464, "Ca_sv_GW and Zn_sv_GW at 900 eV": 1.413}}]}, "notes_on_the_results": {"doubts": ["At 0.3, 1.3, 1.4, 1.5, 1.6 Å a coupled-cluster amplitude is over 0.25, so one determinant describes the pair poorly, and MP2 and CCSD(T) are less sure there."]}, "run_times": ["a free atom's levels in PySCF, in r²SCAN and then Hartree–Fock, to choose its frozen core, 2 runs (1 atoms): 3 s each on 16 vCPUs (AMD EPYC).", "all-electron runs of a free atom in PySCF: a search of its configurations in r²SCAN, and then LDA, PBE0, ωB97M-V, Hartree–Fock, MP2 and CCSD(T), 2 runs (1 atoms): 18 to 25 s each on 16 vCPUs (AMD EPYC).", "all-electron runs of the pair at each distance in PySCF: a search of its configurations in r²SCAN, and then LDA, PBE0, ωB97M-V, Hartree–Fock, MP2 and CCSD(T) (2 atoms): 5,217 s on 32 vCPUs (Intel Xeon).", "a search of the pair's configurations, in all-electron Hartree–Fock in PySCF (2 atoms): 823 s on 16 vCPUs (AMD EPYC).", "all-electron r²SCAN single points without spin in PySCF, of the pair and its atoms (2 atoms): 91 s on 16 vCPUs (AMD EPYC)."]}